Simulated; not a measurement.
{"formula": "Ni3O4", "space_group": "Cmmm", "property": "a calculation that gave no result", "of": {"calculation": "a search for hops in a learned potential", "settings": {"ion": "O", "by": "interstitial"}}, "method": {"name": "a search for hops in a learned potential, for the crystal as relaxed in r²SCAN+U (U = 2.4 eV on Ni)", "program": "UPET 0.3.1, and the DFT code"}, "notes": ["The remaining notes are on the crystal's structure and ground state.", "In our tests on oxides of divalent Mn or Ni, the gap in r²SCAN with a U was mostly too narrow, by up to 1.8 eV.", "r²SCAN+U can choose the wrong magnetic order, or give one to a crystal that really has none."], "structure": {"cell": {"a": 5.943, "b": 8.2, "c": 2.847}, "sites": [["Ni", "2a", 0, 0, 0], ["Ni", "4f", 0.25, 0.25, 0.5], ["O", "4h", 0.2067, 0, 0.5], ["O", "4i", 0, 0.2271, 0]], "relaxed_in": "r²SCAN+U (U = 2.4 eV on Ni)", "starting_structure": "a calculated one from the Materials Project"}, "ground_state": {"method": "r²SCAN+U", "program": "dft", "energy_above_hull_meV_per_atom": 10, "magnetic_order": "antiferromagnetic"}, "notes_on_the_results": {"notes": ["No barrier is given for interstitial O, since the learned potential PET-OMat lets the extra O bond to another, as a neutral atom would and an ion wouldn't, so it may have missed the ion's own hops. So DFT had no sound path to calculate. The search ran in the learned potential PET-OMat, in a supercell of 56 atoms that repeats every 8.2 Å, with the crystal's lattice held. The interstitial and its saddles were then relaxed again in a cell of 280 atoms (15.2 Å), whose energies are given. The potential has no notion of charge. The interstitial can rest in several forms. Form A is a pair of O atoms 1.35 Å apart that share one O1 site. Form B, which is 0.10 eV higher, is at (0.39, 0.05, 0.50), with 1 Ni at 1.97 Å and 1 O at 1.33 Å. Form C, which is 0.43 eV higher, is at (0.45, 0.00, 0.20), with 1 O at 1.33 Å. Form D, which is 0.61 eV higher, is at (0.43, 0.17, 0.00), with 2 Ni at 1.93 Å and 1 O at 1.38 Å. Energies are counted from the interstitial's lowest form. The interstitial's lowest hops are one from form A to form B, in which the interstitial only turns in place, 2 atoms moving by 0.87 and 0.79 Å, with its saddle at 0.43 eV; one from form A to form A, in which 3 atoms move, but not in step, by 1.83, 0.80 and 0.79 Å, at 0.86 eV; one from form A to form B, in which 3 atoms move together, by 2.33, 1.13 and 0.79 Å, at 1.99 eV; one from form A to form C, in which 3 atoms move together, by 2.33, 1.68 and 0.79 Å, at 2.05 eV in the smaller cell; one from form D to form D, in which 2 atoms move together, by 2.58 and 0.92 Å, at 3.08 eV. A saddle that is given only for the smaller cell couldn't be followed into the larger. Of 40 candidate hops, 12 were followed to a saddle. The search dropped 12 of the 40 beforehand, for lying over about 5 eV halfway or for sliding to another resting place. As the potential relaxes them, without DFT, the hops that it followed to a saddle cross the crystal along c at 0.86 eV. That figure doesn't count as a value. Every barrier, place, length and energy here, but the perfect crystal's, comes from structures that the learned potential relaxed and DFT didn't. In the supercell the potential has 0.91 eV for the saddle that limits its own easiest path, and on the same structures, with no atom moved, a second potential, MACE-MPA-0, has 1.11 eV."]}, "run_times": {"this_calculation": ["The learned potential PET-OMat, relaxations and nudged elastic bands for an interstitial's hops, then single points of the smaller cell in MACE-MPA-0 (57 atoms, at least 12 paths, minima and saddles relaxed again with 281 atoms): 3.5 h on 16 vCPUs (AMD EPYC)."]}}